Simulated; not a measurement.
{"formula": "K2Zn(CN)4", "space_group": "Fd-3m", "property": "the elastic constants, and the bulk, shear and Young's moduli", "method": {"name": "small strains, starting from the crystal as relaxed in vdW-DF3-opt2", "program": "VASP 6.6.1", "run_in": "vdW-DF3-opt2", "as_run": ["VASP strained the relaxed crystal, in vdW-DF3-opt2."], "in_general": "The cell is strained slightly along each independent direction, its atoms are relaxed, and the elastic constants are read from the stresses, in the ground state's own method and magnetic order. The moduli are Hill's means for a dense polycrystal at 0 K. They say how a perfect crystal gives at first, and nothing of when it yields or breaks. Our DFT code, VASP or ABINIT gives the forces and stresses, and our own scripts fit the constants to them. Outside our DFT code they also relax the atoms, and they correct VASP's stress for its cutoff."}, "notes": ["VASP strained the relaxed crystal, in vdW-DF3-opt2."], "values": {"bulk_modulus_in_GPa": 20, "shear_modulus_in_GPa": 4, "Young's_modulus_in_GPa": 11}, "structure": {"origin_choice": 2, "cell": {"a": 12.437}, "sites": [["K", "16c", 0, 0, 0], ["Zn", "8b", 0.375, 0.375, 0.375], ["C", "32e", 0.2824, 0.2824, 0.2824], ["N", "32e", 0.2281, 0.2281, 0.2281]], "relaxed_in": "vdW-DF3-opt2", "starting_structure": "a calculated one from the Materials Project"}, "notes_on_the_results": {"notes": ["Elastic constants in GPa (atoms relaxed under strains of about 1%): C₁₁ = 27.0, C₁₂ = 16.3, C₄₄ = 2.9.", "A polycrystal, by Hill's mean: bulk modulus 19.9 GPa, shear modulus 3.7 GPa, Young's modulus 10.5 GPa, Poisson's ratio 0.41."]}, "run_times": {"this_calculation": ["The learned potential PET-OMat, finite-difference Hessian to precondition DFT's relaxation, 3 runs (22 atoms): 11 to 16 s each on 4 vCPUs (AMD EPYC), summing to 42 s.", "VASP, vdW-DF3-opt2 relaxation in a fixed cell for the elastic constants, 3 runs (22 atoms, 4×4×4 k-mesh): from 61 s (1 step) to 14 min (6 steps) on 32 vCPUs (AMD EPYC), summing to 25 min.", "Together these used 13 vCPU-hours."]}}